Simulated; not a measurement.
{"material": "amorphous Si₈₆B₁₄ at 2.199 g/cm³", "family": "covalent amorphous films", "design": {"base": "Si", "second": "B", "second_percent": 14, "third": null, "third_percent": 0, "fourth": null, "fourth_percent": 0, "packing": 94}, "nominal_atomic_percent": {"B": 14.0, "Si": 86.0}, "method": "One cell of this glass, which learned potentials quenched from the melt and DFT then relaxed. One cell's values scatter about the glass's. Springs hindered gas molecules from forming while it was hot, and where there is Si they also hinder any O from bonding to C or H. The density is an input. So fast a quench leaves far more dangling bonds than a real film has, and the composition may really crystallise or unmix. VASP then calculated the cells in r²SCAN+rVV10 at one k-point, without spin. A cell counts as relaxed if no force is over 0.15 eV/Å. A learned potential proposes how the ions follow a strain or a field, and directions in which it slides are pinned. That can leave one cell's modulus a fifth too high. The moduli are Voigt's averages, an upper bound. Neighbours are counted within 0.4 Å of the sum of their covalent radii but not across four-membered rings, and their means are over the atoms other than hydrogen. The mean bond length averages each kind of bond's median, and leaves out bonds to hydrogen. The formation energy is from the elements' crystals and molecules, whose runs had their own cutoff and k-meshes, with no correction. The electrons' responses are plain r²SCAN's. The spectrum is of independent electrons on a finer mesh, with the empty bands raised by HSE06's shift. The index is at 633 nm, from ε∞ in a finite field, with that spectrum's dispersion. A defect's absorption can pull a cell's index below √ε∞.", "check_against_measurements": {"summary": "Against measurements on deposited films, at their measured densities, this method's mean error, and its root-mean-square error in a change, were: Young's modulus 15% high and 31% (9 cases, and 4 with no value); index 31% high and 76% (10 cases, and 7 with no value); dielectric constant κ 4% low and 23% (13 cases, and 1 with no value). Over amorphous materials of all sorts, they were 1% high and 2% for 50 bond lengths, and 1% high and 13% for 53 coordination numbers. The index did no better than predicting no change. No formation energy or thermal conductivity was compared.", "properties": {"Young's modulus": {"bar": "missed, with an error in a change of 31%, against a bar of 22% and 143% for predicting no change", "least_change_taken_as_resolved": "37%"}, "dielectric constant κ": {"bar": "missed, with an error in a change of 23%, against a bar of 15% and 40% for predicting no change", "least_change_taken_as_resolved": "27%"}, "mean bond length": {"bar": "missed, with an error in a change of 2.7% among films, against a bar of 2% and 22% for predicting no change", "least_change_taken_as_resolved": "4%"}, "mean coordination number": {"bar": "missed, with an error in a change of 13% (15% among films), against a bar of 10% and 69% for predicting no change", "least_change_taken_as_resolved": "17%"}}, "failed": {"refractive index": "an error in a change of 76%, against a bar of 3.5% and 18% for predicting no change"}}, "atoms_in_the_cell": {"B": 14, "Si": 86}, "density_g_per_cm3": 2.199, "youngs_modulus_gpa": 105.495, "mean_coordination": 4.08, "mean_bond_length_angstrom": 2.281, "formation_energy_ev_per_atom": 0.329, "pressure_gpa": -2.324, "bulk_modulus_gpa": 63.119, "shear_modulus_gpa": 43.185, "hse06_gap_between_levels_at_gamma_ev": 0.328, "failures": ["It gave no response to a field. Its gap in r²SCAN is under 0.25 eV, which is too narrow for a finite field."], "structure_from_the_learned_potential": {"cubic_cell_side_angstrom": 12.468, "positions_angstrom": {"B": [[8.762, 3.48, 4.091], [2.906, 1.596, 4.113], [7.539, 2.297, 4.716], [3.25, 1.414, 10.86], [2.626, 8.127, 11.917], [9.569, 0.249, 2.959], [3.719, 8.749, 10.84], [7.105, 2.909, 3.239], [4.134, 0.527, 4.072], [4.048, 1.965, 2.958], [1.015, 11.638, 0.622], [5.19, 11.903, 3.439], [9.341, 1.116, 1.567], [2.177, 10.905, 1.746]], "Si": [[0.182, 10.67, 11.489], [2.399, 9.557, 4.977], [1.751, 6.341, 11.876], [0.654, 9.953, 6.575], [10.54, 9.527, 11.823], [9.661, 12.276, 6.412], [10.029, 2.377, 3.012], [0.89, 5.577, 9.777], [0.515, 1.238, 6.314], [7.816, 12.187, 7.843], [11.466, 6.733, 8.897], [2.967, 11.953, 0.194], [0.118, 12.263, 9.768], [10.887, 11.17, 3.23], [1.697, 9.276, 10.406], [10.913, 10.393, 5.584], [4.196, 8.181, 5.701], [12.21, 3.14, 3.276], [7.683, 4.609, 10.92], [0.852, 8.265, 8.329], [0.935, 1.254, 4.014], [2.798, 4.378, 0.283], [7.197, 2.053, 8.185], [8.088, 6.479, 1.494], [4.28, 5.218, 1.862], [6.055, 12.333, 1.65], [11.859, 7.683, 2.555], [2.619, 6.553, 8.417], [5.904, 10.95, 7.014], [12.465, 3.484, 10.23], [10.631, 2.588, 9.074], [5.204, 3.614, 3.312], [10.791, 1.844, 6.863], [4.55, 7.593, 9.435], [4.189, 1.273, 1.035], [6.296, 6.565, 10.777], [4.238, 2.874, 11.74], [1.274, 1.566, 10.76], [6.606, 11.299, 4.723], [10.554, 9.4, 1.693], [8.646, 3.802, 8.951], [0.53, 5.963, 1.381], [1.632, 8.135, 3.223], [2.32, 5.923, 2.997], [8.342, 8.841, 2.016], [5.732, 8.584, 7.515], [5.267, 4.672, 5.514], [6.573, 1.118, 10.26], [9.495, 5.525, 7.586], [2.251, 2.733, 5.737], [0.688, 3.494, 1.171], [9.959, 3.812, 5.798], [0.373, 1.131, 0.439], [8.001, 8.02, 9.958], [8.365, 0.46, 4.574], [10.534, 6.708, 4.223], [5.736, 8.023, 3.938], [6.17, 2.626, 6.174], [11.195, 3.784, 12.232], [10.145, 7.394, 10.763], [9.484, 5.561, 12.161], [3.821, 10.687, 10.909], [1.331, 11.923, 7.66], [4.173, 1.371, 5.945], [0.546, 11.875, 2.581], [3.264, 11.175, 3.444], [10.552, 1.483, 0.066], [6.916, 6.266, 5.016], [9.454, 8.478, 5.562], [7.691, 9.284, 4.198], [5.129, 8.644, 1.635], [3.824, 12.2, 7.592], [11.873, 4.867, 4.893], [5.836, 6.622, 0.684], [8.576, 5.44, 3.578], [6.808, 10.193, 0.782], [7.46, 1.826, 1.536], [1.752, 4.936, 5.077], [4.429, 0.18, 9.818], [3.423, 6.013, 6.277], [6.585, 2.774, 11.946], [7.927, 7.376, 7.064], [10.392, 0.646, 10.304], [2.753, 8.99, 1.31], [8.317, 12.031, 10.087], [8.201, 10.019, 11.257]]}}, "structure_relaxed_by_dft": {"cubic_cell_side_angstrom": 12.468, "positions_angstrom": {"B": [[8.755, 3.468, 4.103], [2.899, 1.24, 4.114], [7.517, 2.271, 4.746], [3.306, 1.64, 10.518], [2.604, 8.167, 11.952], [9.538, 0.186, 2.915], [3.71, 8.84, 10.876], [7.094, 2.868, 3.256], [4.363, 0.553, 4.117], [4.086, 1.923, 2.96], [0.903, 11.732, 0.705], [5.335, 11.919, 3.442], [9.439, 1.116, 1.536], [2.135, 10.93, 1.859]], "Si": [[0.139, 10.747, 11.527], [2.394, 9.575, 5.001], [1.781, 6.346, 11.858], [0.639, 9.925, 6.564], [10.528, 9.564, 11.812], [9.689, 12.252, 6.428], [10.015, 2.392, 2.976], [0.898, 5.614, 9.764], [0.502, 1.199, 6.369], [7.85, 12.176, 7.852], [11.46, 6.76, 8.877], [2.863, 11.982, 0.313], [0.117, 12.283, 9.746], [10.763, 11.062, 3.265], [1.636, 9.299, 10.472], [10.897, 10.346, 5.609], [4.191, 8.176, 5.704], [12.217, 3.099, 3.247], [7.671, 4.615, 10.916], [0.854, 8.294, 8.339], [0.832, 1.109, 4.048], [2.863, 4.387, 0.292], [7.217, 2.027, 8.187], [8.082, 6.467, 1.479], [4.278, 5.22, 1.918], [6.053, 12.347, 1.598], [11.851, 7.637, 2.535], [2.616, 6.59, 8.412], [5.975, 10.904, 7.004], [12.456, 3.546, 10.187], [10.601, 2.636, 9.072], [5.191, 3.596, 3.343], [10.778, 1.856, 6.867], [4.537, 7.651, 9.464], [4.169, 1.255, 1.034], [6.219, 6.537, 10.82], [4.252, 2.858, 11.74], [1.33, 1.664, 10.513], [6.705, 11.245, 4.726], [10.544, 9.339, 1.663], [8.62, 3.822, 8.935], [0.494, 5.938, 1.311], [1.631, 8.118, 3.237], [2.278, 5.905, 2.979], [8.329, 8.82, 1.974], [5.761, 8.55, 7.532], [5.259, 4.664, 5.523], [6.591, 1.148, 10.285], [9.477, 5.516, 7.554], [2.22, 2.627, 5.653], [0.847, 3.397, 1.201], [9.948, 3.811, 5.789], [0.54, 1.223, 0.217], [7.951, 8.056, 10.251], [8.41, 0.484, 4.582], [10.534, 6.69, 4.207], [5.718, 8.045, 3.94], [6.172, 2.643, 6.205], [11.265, 3.883, 12.235], [10.171, 7.429, 10.748], [9.48, 5.607, 12.141], [3.658, 10.808, 10.915], [1.336, 11.866, 7.666], [4.167, 1.355, 6.041], [0.407, 11.733, 2.626], [3.088, 11.447, 3.591], [10.663, 1.537, 0.033], [6.884, 6.247, 4.955], [9.47, 8.44, 5.546], [7.728, 9.236, 4.159], [5.095, 8.656, 1.651], [3.854, 12.087, 7.576], [11.882, 4.829, 4.87], [5.812, 6.626, 0.734], [8.574, 5.434, 3.551], [6.776, 10.19, 0.8], [7.5, 1.815, 1.556], [1.761, 4.884, 5.051], [4.459, 0.22, 9.759], [3.413, 5.987, 6.278], [6.616, 2.786, 11.983], [7.911, 7.29, 6.919], [10.406, 0.696, 10.287], [2.722, 9.015, 1.356], [8.335, 12.085, 10.107], [8.179, 10.115, 11.326]]}}, "run_times": ["melt and quenches on learned NEPs in LAMMPS, and an anneal on PET-MAD-S 1.6, 6 runs (100 atoms): 3,749 to 4,882 s each on 4 vCPUs (AMD EPYC).", "r²SCAN+rVV10 relaxation in VASP, 6 runs (100 atoms): 414 to 839 s each on 16 vCPUs (AMD EPYC, Intel Xeon).", "r²SCAN response to a field in VASP, with no result, 3 runs: 30 to 59 s each on 16 vCPUs (AMD EPYC, Intel Xeon).", "r²SCAN+rVV10 elastic constants in VASP, 6 runs (100 atoms): 491 to 861 s each on 16 vCPUs (AMD EPYC, Intel Xeon).", "HSE06 levels in VASP, 4 runs (100 atoms): 87 to 129 s each on 16 vCPUs (AMD EPYC, Intel Xeon).", "r²SCAN optical spectrum in VASP, 4 runs (100 atoms): 356 to 469 s each on 16 vCPUs (AMD EPYC).", "r²SCAN response to a field in VASP (100 atoms): 1,499 s on 16 vCPUs (AMD EPYC).", "r²SCAN+rVV10 force constants in VASP (100 atoms): 432 s on 16 vCPUs (AMD EPYC)."]}